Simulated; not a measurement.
{"formula": "CsDyS2", "space_group": "P6_3/mmc", "property": "effective masses", "method": {"name": "r²SCAN+rVV10 without spin–orbit coupling or phonons, as the bare bands' conductivity masses, averaged over each edge's carriers at 300 K", "program": "Our DFT code and BoltzTraP2 26.3.1", "known_error": "We have no test with 4f electrons in the core, and in our tests against HSE06 with spin–orbit coupling, r²SCAN's mean masses were 8% off for the electrons of 12 semiconductors and 13% off for the holes of nine, which were mostly too light."}, "notes": ["A carrier's mass is the harmonic mean over directions.", "The distance to the next band is the least at one k-point, among the states within 0.1 eV of the edge.", "Real 4f levels, which are left out, can lie within the gap, and then take the place of a band edge.", "Spin–orbit coupling splits a degenerate valence top, and can make the holes' density-of-states mass lighter.", "The remaining notes are on the crystal's structure and ground state.", "Dy is calculated as trivalent, with its 4f electrons held in the core, so their moment and levels are left out. Its PAW file is pslibrary's, regenerated with an added f projector that was set by agreement with VASP.", "The gap in r²SCAN+rVV10 is usually too narrow, but the 4f levels that are left out, above all Pr's and Tb's, can really lie inside a wide gap, and make the real one narrower still."], "structure": {"cell": {"a": 4.051, "c": 16.008}, "sites": [["Cs", "2c", "1/3", "2/3", 0.25], ["Dy", "2a", 0, 0, 0], ["S", "4f", "1/3", "2/3", 0.5916]], "relaxed_in": "r²SCAN+rVV10", "starting_structure": "a calculated one from the Materials Project"}, "values": {"electron_mass_mₑ": 0.49, "electron_masses_by_direction_mₑ": {"in the ab plane": 0.47, "along c": 0.55}, "electron_density_of_states_mass_mₑ": 1.2, "effective_density_of_conduction_states_at_300_K_per_cm3": 3.1e+19, "conduction_bottom_at": "M", "distance_to_the_next_conduction_band_eV": 0.34, "hole_mass_mₑ": 1.2, "hole_masses_by_direction_mₑ": {"in the ab plane": 0.86, "along c": 11}, "hole_density_of_states_mass_mₑ": 3.7, "effective_density_of_valence_states_at_300_K_per_cm3": 1.8e+20, "valence_top_at": "Γ", "distance_to_the_next_valence_band_eV": 0.0}, "ground_state": {"method": "r²SCAN+rVV10", "program": "our DFT code", "energy_above_hull_meV_per_atom": 0, "magnetic_order_without_4f_moments": "none"}, "notes_on_the_results": {"notes": ["Two bands meet at the valence top."]}, "run_times": {"this_property": ["Our DFT code, r²SCAN+rVV10 single point with band energies, 2 runs (8 atoms, 72 k-points): 11 s (bands at 28 k-points) and 12 s (bands at 61 k-points) on 4 vCPUs (AMD EPYC).", "Our DFT code, r²SCAN+rVV10 single point with band energies, 4 runs (8 atoms, 72 k-points): from 7 s (bands at 129 k-points) to 13 s (bands at 320 k-points) on 16 vCPUs (AMD EPYC), summing to 38 s.", "BoltzTraP2, band interpolation and Boltzmann transport (8 atoms, 8 bands, 360 irreducible k-points): 32 s on 4 vCPUs (AMD EPYC).", "Together these used 14 vCPU-minutes."]}}